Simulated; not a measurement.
{"formula": "Ba8Rh3O", "space_group": "R-3m", "property": "magnetic moments under pressure", "method": {"name": "r²SCAN+rVV10, from cells of slightly less and more volume with the shape and atoms relaxed, at 0 K", "program": "dft", "known_error": "In our tests of r²SCAN on three strongly magnetic metals, the net moment's fall with pressure was within 12% of the measured one in two of them, but three times too small in YFe₂, and in 29 crystals whose d ln m/d ln V was 1 or more, another meta-GGA found no magnetic order in half, and typically differed by a factor of two in the rest."}, "notes": ["Its molecules, chains or layers are only weakly bound to one another, so the modulus, and any slope per GPa, is rough."], "caution": "Some of these results are doubtful; see the notes after them.", "structure": {"cell": {"a": 8.628, "c": 22.105}, "sites": [["Ba", "6c", 0, 0, 0.2463], ["Ba", "18h", 0.1573, 0.8427, 0.5695], ["Rh", "9d", 0.5, 0, 0.5], ["O", "3b", 0, 0, 0.5]], "relaxed_in": "r²SCAN+rVV10", "starting_structure": "a calculated one from the Alexandria database"}, "values": {"log_moment_slope_with_log_volume": null, "hydrostatic_bulk_modulus_GPa": 13.6}, "ground_state": {"method": "r²SCAN+rVV10", "program": "dft", "energy_above_hull_meV_per_atom": 44, "magnetic_order": "ferromagnetic", "kind_of_order_is_decided_in_this_method": false}, "notes_on_the_results": {"notes": ["With 2% less and more volume (steps of 0.02 in ln V), and the shape and atoms relaxed, in the same magnetic order, the pressure changes by +0.28 and −0.26 GPa, which is a bulk modulus of 13.6 GPa. Each 1% of volume changes a by 0.17% and c by 0.65%.", "The integral of the spin density's size, which is 0.14 μB per atom, changes by −0.67% when squeezed and by −1.15% when stretched. Those make no single slope, as where the spin state changes. The squeezed side alone gives a d ln m/d ln V of 0.34 and the stretched side −0.57, and neither counts as a result.", "The remaining notes are on the crystal's structure and ground state.", "The magnetic order is undecided, since a rougher run with opposed spins, which are slight within the atomic spheres, ended near or below parallel spins and wasn't followed up. DFT often gives a metal weak moments that the real one lacks, so this one's may not be real."]}, "run_times": {"this_property": ["r²SCAN+rVV10 relaxation in a fixed cell, 7 runs (12 atoms, 6×6×6 k-mesh, spin-polarised): from 34 s (1 step) to 63 s (3 steps) on 16 vCPUs (AMD EPYC), summing to 5.6 min."]}}